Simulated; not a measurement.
{"formula": "GdPd2Ge", "space_group": "Pnma", "property": "magnetic ground state among collinear orders", "method": {"name": "r²SCAN", "program": "dft", "known_error": "On compounds whose moments are Gd's in our tests, it told rightly whether a magnet has a net moment or is an antiferromagnet in 74 of 88, and gave a net moment to 14 of the 68 antiferromagnets. Its competing phases and elements may have used any of our builds. Put on one zero, their energies agreed within 0.13 meV per atom in nine of ten, but about one magnetic run in fifty ended in another state."}, "notes": ["The moments are spins alone, and a site's is that within a sphere whose radius is about 0.4 of its atom's shortest bond.", "The polarisation is averaged over about 0.1 eV.", "r²SCAN can choose the wrong magnetic order in a metal."], "caution": "Some of these results are doubtful; see the notes after them.", "structure": {"cell": {"a": 7.49, "b": 7.039, "c": 5.616}, "sites": [["Gd", "4c", 0.032, 0.25, 0.1479], ["Pd", "8d", 0.1791, 0.0517, 0.5885], ["Ge", "4c", 0.3791, 0.25, 0.8514]], "relaxed_in": "r²SCAN", "starting_structure": "a calculated one from the Open Quantum Materials Database"}, "values": {"magnetic_order": "ferromagnetic", "kind_of_order_is_decided_in_this_method": false, "net_moment_μB_per_formula_unit": 7.2, "magnetisation_T": 1.13, "site_moments_μB": {"Gd": 7.08}, "spin_polarisation_at_fermi_level_percent": 21, "list_of_orders": [{"order": "parallel spins", "energy_meV_per_magnetic_atom": 0}, {"order": "spins opposed in 3/4 of the Gd–Gd pairs at 3.92 Å and half at 5.32 Å", "energy_meV_per_magnetic_atom": 1.1}, {"order": "spins opposed in 3/4 of the Gd–Gd pairs at 3.92 Å and none at 5.32 Å", "energy_meV_per_magnetic_atom": 1.5}, {"order": "spins opposed in half of the Gd–Gd pairs at 3.92 Å and half at 5.32 Å", "energy_meV_per_magnetic_atom": 2.3}, {"order": "spins opposed in all of the Gd–Gd pairs at 3.92 Å and all at 5.32 Å", "energy_meV_per_magnetic_atom": 5.3}]}, "ground_state": {"method": "r²SCAN", "program": "dft", "energy_above_hull_meV_per_atom": 0}, "notes_on_the_results": {"notes": ["By their coarse meshes of k-points, the list's energies can be several meV off.", "The magnetic order is undecided, since the lowest states are too close to rank with confidence. One of them has opposed spins and no net moment, and the values are for another.", "This is the lowest state found from 13 collinear starts. The list's distances and energies, per Gd, are from rougher runs with fewer k-points, on the structure relaxed from parallel spins. With the full k-points, and relaxed only where that promised a gain, the best other state lies 1.9 meV per Gd higher. The list leaves out further states, from +2.5 up."]}}